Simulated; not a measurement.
{"formula": "Hf2MnFe3", "space_group": "P6_3/mmc", "property": "magnetic ground state among collinear orders", "method": {"name": "r²SCAN", "program": "dft", "known_error": "On metals of V to Ni other than oxides and halides in our tests, it told rightly whether a magnet has a net moment or is an antiferromagnet in 82 of 96, made strong magnets' net moments 14% too large on average, and gave moments to 13 of 22 that have no magnetic order. Its competing phases and elements may have used any of our builds. Put on one zero, their energies agreed within 0.13 meV per atom in nine of ten, but about one magnetic run in fifty ended in another state."}, "notes": ["The moments are spins alone, and a site's is that within a sphere whose radius is about 0.4 of its atom's shortest bond.", "The values with spin–orbit coupling rest on a further run, with no atom moved and the spins started along c. All the others leave it out.", "The polarisation is averaged over about 0.1 eV.", "Moments that are too large can reverse the polarisation's sign, as they do in iron.", "r²SCAN puts the magnetic metals Cr, Fe and Co too low in energy beside many of their compounds, so one that has been made can seem unstable, most of all where that element is among its competing phases.", "In our tests r²SCAN made most magnetic metals' net moments too large, a few by over half. A weak moment can be several times too large, and even a large one may not be real."], "caution": "Some of these results are doubtful; see the notes after them.", "values": {"magnetic_order": "ferrimagnetic", "kind_of_order_is_decided_in_this_method": true, "net_moment_μB_per_formula_unit": 7.18, "magnetisation_T": 0.95, "site_moments_μB": {"Hf": -0.64, "Mn": 2.76, "Fe": 2.37}, "spin_polarisation_at_fermi_level_percent": 30, "with_spin_orbit": {"sizes_of_spin_moments_μB": {"Hf": 0.64, "Mn": 2.75, "Fe": 2.37}, "net_spin_moment_μB_per_formula_unit": 7.21}, "without_it_on_the_same_k_points": {"sizes_of_spin_moments_μB": {"Hf": 0.64, "Mn": 2.75, "Fe": 2.37}, "net_spin_moment_μB_per_formula_unit": 7.19}, "list_of_orders": [{"order": "parallel spins on Mn and Fe with Hf opposed", "energy_meV_per_magnetic_atom": 0}, {"order": "spins opposed in none of the Fe–Fe pairs at 2.46 Å, none at 2.50 Å and half of the Fe–Mn pairs at 2.52 Å", "energy_meV_per_magnetic_atom": 60}, {"order": "Fe opposed to Mn (spins opposed in none of the Fe–Fe pairs at 2.46 Å, none at 2.50 Å and all of the Fe–Mn pairs at 2.52 Å)", "energy_meV_per_magnetic_atom": 141}]}, "structure": {"cell": {"a": 4.957, "c": 8.265}, "sites": [["Hf", "4f", "1/3", "2/3", 0.0635], ["Mn", "2a", 0, 0, 0], ["Fe", "6h", 0.832, 0.664, 0.25]], "relaxed_in": "r²SCAN", "starting_structure": "a calculated one from the Alexandria database"}, "ground_state": {"method": "r²SCAN", "program": "dft", "energy_above_hull_meV_per_atom": 34}, "notes_on_the_results": {"notes": ["By their coarse meshes of k-points, the list's energies can be several meV off.", "Another structure of this formula, one from Alexandria in space group R-3m, lies 20 meV per atom below the crystal.", "This is the lowest state found from 17 collinear starts. The list's distances and energies, per Mn or Fe atom, are from rougher runs with fewer k-points, on the structure relaxed from parallel spins. With the two compared states relaxed and with the full k-points, the best other state whose large spins aren't parallel lies 57 meV per Mn or Fe atom higher. The list leaves out further states, from +142 up."]}}